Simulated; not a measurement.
{"step": "Ru(C6H6)(chd)* → Ru(C6H6)* + chd*", "covered_by": "Ru*, 36 in the cell, or 22.3 a nm²", "abbreviations": {"chd": "1,3-cyclohexadiene, C6H8", "C6H6": "benzene, C6H6"}, "face": "RuAl(100)", "about": "Part of a network of reactions for the thermal atomic layer deposition of RuAl on itself. The slab was cut from the crystal at rev-vdW-DF2's lattice (a = 2.993 Å), and is 8.8 Å thick, with its lowest 57% of atoms held and Al outermost. In rev-vdW-DF2 it had the lowest surface energy of 8 endings of 5 low-index faces that aren't polar, each in its smallest cell, at chemical potentials midway between those of the film's equilibria with its two neighbouring solids. In rev-vdW-DF2's tests of this slab with Cl, CO and an adatom, a finer k-mesh than the energies' moved an energy of adsorption by up to 0.02 eV (0.9%), a wider cell (where the site was the same) by 0.02 eV (0.9%), and more held layers by 0.02 eV (1.2%), where the percentages are of those energies' mean size.", "method": "Plane-wave PAW DFT in our DFT code. rev-vdW-DF2 made the structures and vibrations, from starts that learned potentials proposed, and r²SCAN+rVV10, optB88-vdW and RPBE are single points on those structures. optB88-vdW is close kin to rev-vdW-DF2, so their agreement shows little. RPBE has no dispersion, so it binds large fragments too weakly, to the slab and to each other. A star marks what is adsorbed. Energies are electronic, with no zero-point energy unless they say so. PET-MAD ran with D3 dispersion. The slab is Al72Ru54, with its lowest 72 atoms held, in a cell of 1.61 nm² by 30 Å, with a dipole correction. Its k-mesh is 2×2 shifted for structures and 3×3 for energies, which are extrapolated from a Gaussian smearing of 0.2 eV. Each energy had a search for lower electronic states. rev-vdW-DF2's also tested for a magnet, and the other methods have spin only where it found one. In a bond or a structure the slab's atoms are marked (s) and the layer's (l), and z is from the slab's highest atom under the layer alone. Atoms count as bonded within 1.22 times the sum of their covalent radii plus 0.1 Å, and hollows of different stacking aren't told apart. Wavenumbers are with the slab held still, so by the reduced mass the stretch of a bond to one of its atoms is too low, by up to about half where that atom is much the lighter. The layer is held still too, so the stretch of a heavy atom's bond to one of its light atoms can be several times too low. The layer serves as the surface. Its atoms stay near their places in the lowest arrangement found in which all touch the slab, and none of the slab's moves by over about 1.8 Å. Each energy is taken against that layer alone. Whatever the equation names is added to the whole layer. Whether such a layer would form, or last at a process's temperature, isn't tested here. Each reactant and product is at its lowest found, in a cell of its own with the whole layer. But Ru(C6H6)(chd)* was sought by landing the free molecule, so a lower form may lie behind a barrier. A path may pass through such a form, and the values still count from the given one.", "the_layer_alone_in_rev-vdW-DF2": {"copies_by_their_bonds": {"Ru to 4 Al and 1 Ru": 18, "Ru to 1 Al": 10, "no bond to the slab": 8}, "contacts_of_bonding_length_between_copies": {"Ru–Ru": 124}}, "search": "The learned potential PET-MAD began 64 scans, and refined the lowest. DFT tried 4 of its lowest paths, and a lower one may exist. Moves between sites are taken to be faster than the step.", "known_errors": ["Against 15 barriers of small molecules on Ru, Rh, Ir and NiAl, derived from measurements (three are those of functionals that match molecular beams, one of them RPBE), the mean absolute error was 0.41 eV (46% of the mean size) in rev-vdW-DF2, 0.50 (55%) in r²SCAN+rVV10, 0.35 (39%) in optB88-vdW and 0.16 (18%) in RPBE. On average rev-vdW-DF2 put the 7 from the gas 0.56 eV (77%) too low, the 5 splittings on the surface 0.29 eV (31%) too low and the 3 recombinations 0.28 eV (22%) too high. In rev-vdW-DF2, 29 differences between them of over 0.2 eV (0.87 on average) were 58% off, and 86% had the right sign. So rev-vdW-DF2 missed our pass mark (0.2 eV and 25%, with differences under 50% off and 85% right in sign). RPBE met it. Trends between faces are barely tested. No measured case had a halogen, a precursor or a large ligand, or was on Mo or a silicide.", "In all 26 whole reactions that were checked against tabulated enthalpies (of metal halides, carbonyls and RuO₄), all four methods put the way from the gaseous precursor to the film too far uphill, by a mean 1.6 to 1.9 eV a molecule (47% to 57% of the mean size). Their spread doesn't show this error, and how it's shared among the steps is unknown.", "That check is of clean faces. Among spectators only two values were checked, water's binding among O on Ru and CO's barrier to burning among O on Rh (with 0.44 of a layer, against the measured 0.5), and the mean absolute error was 0.18 eV (20% of the mean size) in rev-vdW-DF2, 0.33 (37%) in r²SCAN+rVV10, 0.18 (21%) in optB88-vdW and 0.27 (30%) in RPBE. These are too few for a pass.", "A lower arrangement may exist. A fragment that is no step's reactant has seldom had such a start.", "Of 161 random states and tops on covered faces, a search twice as long from another seed found one lower by over 0.1 eV for 29 (18%), by 1.12 eV at most, and only a higher one for 25. It found one for 1 of the 2 that had none.", "In 14 random cases with no spin in the narrower cells, VASP's r²SCAN+rVV10 gave the saddles' heights over their two ends within 0.008 eV of this program's on average (1.0% of their mean size), and 0.04 eV at worst."], "outcome": "On the lowest proposed path DFT found no saddle, and its products relaxed straight back to the reactants. The path may rise further, so the barrier is a lower bound for it. The top is no stationary point: DFT relaxed it with its reacting coordinates held where PET-MAD's path was highest, and with springs on any other bond within the adsorbate that was about to part.", "top_above_the_reactants_eV": {"covered": {"rev-vdW-DF2": 1.68, "r²SCAN+rVV10": 1.74, "optB88-vdW": 1.66, "RPBE": 1.4, "range": "0.34 eV, 21% of their mean size (0.08 eV without RPBE)"}}, "top_above_the_free_molecule_eV": {"covered": {"rev-vdW-DF2": -5.18, "r²SCAN+rVV10": -5.2, "optB88-vdW": -4.98, "RPBE": -2.47, "range": "2.73 eV, 61% of their mean size (0.22 eV without RPBE)", "signs": "agree"}}, "rates": {"about": "By transition-state theory, at kT/h over the highest in free energy of the top and the two sides, with no tunnelling, diffusion or count of equivalent paths. Where two fragments meet, a constant is per site, and is to be multiplied by both coverages. The adsorbate's atoms vibrate harmonically on a rigid slab, with imaginary modes and those under 50 cm⁻¹ raised to that, which understates the entropy of what is loosely bound. They leave out the layer's own vibrations and the entropy of its arrangements. The products apart have no energy here, so no rise to them is counted.", "°C": [200, 300, 400], "forward": {"rev-vdW-DF2_zero_point_change_to_the_top_eV": 0.01, "rev-vdW-DF2_prefactor_over_the_top_at_300_°C_per_s": "1.8e+13", "log10_rate_constant_per_s": {"rev-vdW-DF2": [-4.8, -1.6, 0.6], "r²SCAN+rVV10": [-5.4, -2.1, 0.2], "optB88-vdW": [-4.6, -1.4, 0.8], "RPBE": [-1.8, 0.8, 2.7], "range": [3.6, 2.9, 2.5], "range_without_RPBE": [0.8, 0.7, 0.6]}}, "from_the_gas": {"about": "Of an ideal gas that is trapped at every collision, and then either leaves or takes this step, on 15 sites a nm².", "collisions_per_site_and_s_at_10_Pa": [5000.0, 4600.0, 4200.0], "log10_chance_per_collision": {"rev-vdW-DF2": [0.0, 0.0, 0.0], "r²SCAN+rVV10": [0.0, 0.0, 0.0], "optB88-vdW": [0.0, 0.0, 0.0], "RPBE": [0.0, 0.0, 0.0], "range": [0.0, 0.0, 0.0], "range_without_RPBE": [0.0, 0.0, 0.0]}}}, "in_rev-vdW-DF2": {"apart": {"Ru(C6H6)(chd)*": "Ru to 5 Ru; C to 1 Ru (×9); H to 1 Ru; C to 2 Ru"}, "along_the_path": {"before": {"eV_against_the_top_on_the_structures_mesh": -1.77, "parting_Ru1–C8_Å": 2.81, "bonded": "Ru to 5 Ru; C to 1 Ru (×9)"}, "top": {"eV_against_the_top_on_the_structures_mesh": 0.0, "parting_Ru1–C8_Å": 3.17, "bonded": "Ru to 5 Ru; C to 1 Ru (×7)"}}, "at_the_top": {"bonds_to_the_slab_Å": {"Ru1–Ru(l)": [2.54, 2.63, 2.71, 2.74, 2.75], "C4–Ru(l)": [2.21], "C16–Ru(l)": [2.18], "C18–Ru(l)": [2.15], "C20–Ru(l)": [2.32], "C22–Ru(l)": [2.26], "C24–Ru(l)": [2.11], "C26–Ru(l)": [2.46]}, "own_bonds_Å": {"Ru1–C2": 2.5, "Ru1–C4": 2.15, "C2–C4": 1.46, "C4–H5": 1.18, "Ru1–C6": 2.18, "C4–C6": 1.44, "C6–C8": 1.52, "C8–C11": 1.54, "C2–C14": 1.37, "C11–C14": 1.5, "C16–C18": 1.47, "Ru1–C20": 2.37, "C18–C20": 1.47, "C20–C22": 1.44, "C22–C24": 1.46, "C16–C26": 1.44, "C24–C26": 1.45}, "bader_charge_e": -0.52, "bader_charges_e": {"Ru1": 0.25, "C2": -0.07, "C4": -0.25, "C6": -0.11, "C8": 0.04, "C11": 0.05, "C14": -0.06, "C16": -0.12, "C18": -0.11, "C20": -0.18, "C22": -0.11, "C24": -0.12, "C26": -0.11}, "work_function_eV": {"the_layer_alone": 5.03, "with_it": 4.01}, "moment_of_the_cell_μB": {"the_layer_alone": 4.89, "with_it": 1.25}, "wavenumbers_cm-1": "100i 52 83 95 97 116 132 139 152 176 194 232 294 316 349 373 384 453 472 514 522 536 547 553 609 684 743 755 757 781 794 812 826 833 852 860 863 866 897 899 930 936 955 978 985 997 1061 1078 1090 1119 1135 1155 1215 1248 1253 1271 1305 1317 1332 1351 1355 1372 1376 1406 1424 1438 1544 2053 2770 2893 2900 2923 2955 2963 3009 3020 3032 3037 3056 3063 3073", "structure_Å": "Ru1 0.00 0.00 4.41; C2 -1.84 -1.20 5.59; H3 -2.77 -1.31 5.02; C4 -0.66 -1.92 5.12; H5 -0.89 -2.99 4.67; C6 0.57 -1.58 5.81; H7 1.46 -2.14 5.52; C8 0.49 -1.23 7.29; H9 0.40 -2.19 7.84; H10 1.44 -0.79 7.62; C11 -0.68 -0.31 7.66; H12 -1.06 -0.58 8.67; H13 -0.36 0.74 7.77; C14 -1.82 -0.39 6.69; H15 -2.73 0.17 6.93; C16 4.01 1.66 5.23; H17 4.91 1.21 5.66; C18 2.77 0.86 5.27; H19 2.83 -0.08 5.83; C20 1.49 1.58 5.36; H21 0.70 1.13 6.01; C22 1.42 3.02 5.29; H23 0.54 3.52 5.71; C24 2.66 3.79 5.21; H25 2.65 4.81 5.61; C26 3.92 3.09 5.18; H27 4.82 3.66 5.39; Ru(l) 0.45 0.14 1.71; Ru(l) 0.71 2.26 3.28; Ru(l) 2.49 0.18 3.25; Ru(l) -0.17 -2.09 2.97; Ru(l) -1.97 -0.11 2.56; Ru(l) 4.52 1.87 3.12; Ru(l) 2.73 3.99 3.11"}}, "notes": ["On the clean face's lowest proposed path DFT found no saddle, as it only rises towards the products, so there is no top to compare.", "Ru(C6H6)(chd)* is bound differently on the clean face (no bond to the slab), so the two faces' values are of unlike states."], "doubts": ["Some of these results are doubtful; see the notes after them."], "notes_on_the_results": {"doubts": ["Ru(C6H6)(chd)* moves distant atoms of the slab or the layer by up to 0.56 Å, so its energy may include a change of the face itself.", "Ru(C6H6)(chd)* has a moment in r²SCAN+rVV10 that differs from rev-vdW-DF2's by over 2 μB, so that energy may include the slab's own magnetism.", "Ru(C6H6)(chd)* has a ring that lies on the surface, and holds its Ru by only one carbon, so it's well on the way to splitting.", "On PET-MAD 16 of 112 starts of Ru(C6H6)(chd)* broke up, so it may split as it lands. Its state is only the lowest that stayed whole.", "The layer alone has a moment in r²SCAN+rVV10 and RPBE that differs from rev-vdW-DF2's by over 2 μB, so that energy may include the slab's own magnetism."]}, "run_times": ["a search for a fragment's layers with the learned potential PET-MAD (164 atoms): 3,886 s on 16 vCPUs (AMD EPYC).", "anneals by molecular dynamics, and relaxations with a learned potential, and not DFT (162 atoms): 92 s on one shared H100.", "relaxations with a learned potential, and not DFT (162 atoms): 1 s on one shared H100.", "rev-vdW-DF2 relaxation of a slab in our DFT code, 3 runs (162 atoms): 983 to 1,100 s each on 16 vCPUs (AMD EPYC, Intel Xeon).", "rev-vdW-DF2 single point on a slab in our DFT code, with a search for lower electronic states, 3 runs (162 to 189 atoms): 1,796 to 6,547 s each on 32 vCPUs (AMD EPYC, Intel Xeon).", "a search for a fragment's poses with the learned potential PET-MAD (189 atoms): 1,897 s on 16 vCPUs (AMD EPYC).", "a search for a step's saddles with the learned potential PET-MAD (189 atoms): 10,196 s on 16 vCPUs (AMD EPYC).", "rev-vdW-DF2 search for a saddle and its ends in our DFT code, with the learned potential PET-MAD choosing the steps (189 atoms): 19,133 s on 16 vCPUs (AMD EPYC).", "r²SCAN+rVV10 single point on a slab in our DFT code, with a search for lower electronic states, 2 runs (162 to 189 atoms): 793 to 3,296 s each on 32 vCPUs (AMD EPYC, Intel Xeon).", "optB88-vdW single point on a slab in our DFT code, with a search for lower electronic states, 2 runs (162 to 189 atoms): 394 to 722 s each on 32 vCPUs (AMD EPYC).", "RPBE single point on a slab in our DFT code, with a search for lower electronic states, 2 runs (162 to 189 atoms): 288 to 1,084 s each on 32 vCPUs (AMD EPYC, Intel Xeon).", "rev-vdW-DF2 single point on a slab in our DFT code, with a search for lower electronic states (162 atoms): 804 s on 16 vCPUs (Intel Xeon).", "rev-vdW-DF2 force constants of an adsorbate by finite differences in our DFT code, 5 runs (189 atoms): 3,170 to 11,721 s each on 16 vCPUs (AMD EPYC, Intel Xeon)."]}